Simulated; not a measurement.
{"formula": "Cs3SrIn3I8", "space_group": "R-3m", "property": "relaxed structure and formation energy", "method": {"name": "r²SCAN+rVV10", "program": "our DFT code"}, "notes": ["A learned potential took the relaxation's first steps, and DFT finished it. No distortion of lower symmetry was looked for, except any that an order of spins or orbitals brings, so the crystal may be unstable against one.", "The values with spin–orbit coupling rest on a further run, with no atom moved. All the others leave it out. In our tests on six compounds, our DFT code and VASP differed by 0.01 eV per atom on average in the coupling's effect on the formation energy.", "The hull is built from a list of measured and predicted phases of these elements, in the same method. Most of those were relaxed by a learned potential and then loosely by DFT, which in a few left the potential's cell as it was.", "A label such as I1 counts that element's sites, in the structure's order.", "The formation energy is relative to bcc Cs, fcc Sr (ferromagnetic in r²SCAN+rVV10, unlike the real metal; the moments lower that metal by about 8 meV per Sr atom), fcc In and solid I₂.", "Our list of phases has no other structure of this formula, so none was compared.", "The gap of a halide in r²SCAN+rVV10 is typically 25 to 35% too narrow, by our tests."], "structure": {"cell": {"a": 9.963, "c": 26.551}, "sites": [["Cs", "9d", 0.5, 0, 0.5], ["Sr", "3a", 0, 0, 0], ["In", "9e", 0.5, 0, 0], ["I", "6c", 0, 0, 0.2593], ["I", "18h", 0.1577, 0.8423, 0.0699]], "relaxed_in": "r²SCAN+rVV10", "before_relaxation": {"source": "a calculated one from the Alexandria database", "space_group": "R-3m", "cell": {"a": 10.243, "c": 26.759}, "sites": [["Cs", "9d", 0.5, 0, 0.5], ["Sr", "3a", 0, 0, 0], ["In", "9e", 0.5, 0, 0], ["I", "6c", 0, 0, 0.2592], ["I", "18h", 0.1557, 0.8443, 0.0691]]}}, "values": {"formation_energy_eV_per_atom": -1.256, "energy_above_hull_meV_per_atom": 70, "cohesive_energy_eV_per_atom": 2.85, "band_gap_eV": 2.96, "gap_is_direct": false, "least_direct_gap_eV": 3.17, "density_g_per_cm3": 4.03, "volume_Å3_per_atom": 50.72, "magnetic_order": "none", "formation_energy_with_spin_orbit_eV_per_atom": -1.24, "band_gap_with_spin_orbit_eV": 2.89, "least_direct_gap_with_spin_orbit_eV": 3.06, "dimensions_of_bonding": 3, "is_polar": false, "nearest_neighbours_Å": {"Sr–I": 3.29, "In–I": 3.48, "Cs–I": 3.78}, "neighbours": {"Cs": "6 I (2 at 3.78 and 4 at 3.80 Å) [CsI₆ octahedron, angles 77 to 103°]", "Sr": "6 I at 3.29 Å [SrI₆ octahedron]", "In": "6 I (2 at 3.48 and 4 at 3.49 Å) [InI₆ octahedron, angles 82 to 98°]", "I1": "3 In at 3.48 Å and 3 Cs at 3.78 Å", "I2": "1 Sr at 3.29 Å, 2 In at 3.49 Å and 2 Cs at 3.80 Å"}, "lowest_mixture_of_other_formulas": [{"formula": "InI", "space_group": "Cmcm", "share_of_atoms": 0.4, "formation_energy_eV_per_atom": -0.522, "structure_is_from": "the Materials Project"}, {"formula": "CsI", "space_group": "Pm-3m", "share_of_atoms": 0.333, "formation_energy_eV_per_atom": -1.802, "structure_is_from": "the Materials Project"}, {"formula": "CsSr2I5", "space_group": "P2_1/c", "share_of_atoms": 0.267, "formation_energy_eV_per_atom": -1.937, "structure_is_from": "the Materials Project"}], "energy_above_that_mixture_meV_per_atom": 70}, "notes_on_the_results": {"notes": ["Through its 6 I, Sr shares edges with 6 In. Through its 6 I, In shares edges with 2 Sr and 4 In. That count leaves out Cs.", "No moments survive from a start with parallel spins.", "The band gap is indirect, from the zone-boundary point k = (0.5, 0, 0.5) to the zone-boundary point k = (0, 0, 1.5). The least direct gap lies at the zone-boundary point k = (0, 0, 1.5). Here k is in the reciprocal axes of the conventional cell."], "on_the_method": {"known_error": "On compounds with a large volume per atom in our tests, it missed measured formation enthalpies by 0.06 eV per atom and volumes by 1.7% on average. Its competing phases and elements may have used any of our builds. Put on one zero, their energies agreed within 0.13 meV per atom in nine of ten, but about one magnetic run in fifty ended in another state."}}, "run_times": {"relaxation_and_ground_state": ["The learned potential PET-MAD, first guess at the structure, which DFT may not use (15 atoms): 14 s on 4 vCPUs (Intel Xeon).", "Our DFT code, r²SCAN+rVV10 single point, 2 runs (15 atoms): 19 s (2×2×2 k-mesh) and 41 s (16 k-points, spin-polarised) on 4 vCPUs (Intel Xeon).", "Our DFT code, r²SCAN+rVV10 relaxation, 2 runs (15 atoms): 14 s (4×4×4 k-mesh, 2 steps) and 19 s (16 k-points, 6 steps) on 16 vCPUs (Intel Xeon).", "Our DFT code, r²SCAN+rVV10 single point with band energies, 2 runs (15 atoms, 16 k-points, bands at 26 k-points): 16 to 17 s each on 16 vCPUs (Intel Xeon).", "Our DFT code, r²SCAN+rVV10+SOC single point with band energies (15 atoms, 2×2×2 k-mesh, bands at 8 k-points): 29 s on 16 vCPUs (Intel Xeon).", "Together these used 30 vCPU-minutes."]}}